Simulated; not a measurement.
{"formula": "Er3InN", "space_group": "Pm-3m", "property": "electric field gradients and quadrupole couplings", "method": {"name": "r²SCAN", "program": "our DFT code", "known_error": "In our tests on 74 crystals, 83 quadrupole couplings of various elements lay typically 10% from the measured ones, and within 25% four times in five, though small ones can be far off."}, "notes": ["The gradients are for atoms at rest. Vzz is the tensor's principal value of largest size.", "Spin–orbit coupling is left out, which can move the gradients at and beside In. In our tests it moved some heavy elements' by next to nothing, and Bi's in Bi₂Se₃ by over half.", "In our tests on five metals of lanthanides with 4f in the core, each relaxed in both codes, our DFT code's and VASP's gradients at atoms other than the lanthanide and Pt differed by up to a quarter, and small ones and their asymmetries by more.", "The remaining notes are on the crystal's structure and ground state.", "Er is calculated as trivalent, with its 4f electrons held in the core, so their moment and levels are left out. Its PAW file is pslibrary's, regenerated with an added f projector that was set by agreement with VASP."], "values": {"sites": {"Er": {"Vzz_1e21_V_per_m2": null}, "In": {"Vzz_1e21_V_per_m2": 0.0}, "N": {"Vzz_1e21_V_per_m2": 0.0}}}, "structure": {"cell": {"a": 4.731}, "sites": [["Er", "3c", 0, 0.5, 0.5], ["In", "1a", 0, 0, 0], ["N", "1b", 0.5, 0.5, 0.5]], "relaxed_in": "r²SCAN", "starting_structure": "a measured one from the Crystallography Open Database"}, "ground_state": {"method": "r²SCAN", "program": "our DFT code", "energy_above_hull_meV_per_atom": 0, "magnetic_order_without_4f_moments": "none"}, "notes_on_the_results": {"notes": ["In 10²¹ V/m², Vzz comes out as −34.8 (asymmetry 0.00) at Er. That isn't given as a value, since the 4f electrons are frozen as a round shell, which leaves out their own gradient."]}, "run_times": {"this_property": ["Our DFT code, r²SCAN single point with electric field gradients, 2 runs (5 atoms): 8 s (2,048 k-points) and 11 s (3,456 k-points) on 4 vCPUs (AMD EPYC)."]}}